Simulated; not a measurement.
{"formula": "Y2AlSi2", "space_group": "Immm", "property": "orbital make-up of the electronic states", "method": {"name": "r²SCAN, with Löwdin's projections of the states", "program": "our DFT code", "known_error": "In our tests on 61 crystals, our DFT code and VASP agreed within 0.05 eV on a centre and 1 point on a share nine times in ten, but another choice of orbitals often changes a share by 10 to 60% of itself, and typically moves a centre by 0.1 eV, or by 0.3 for an early metal's d and 0.7 for a metal's p."}, "notes": ["Our DFT code projects the states on free atoms' orbitals, made orthogonal by Löwdin's method, and our own script averages over energy, so counts and shares are approximate.", "A shell's centre is the mean energy of the middle 80% of its filled states, over all its element's atoms, and its marks are the means around their 10% and 90% points. Its count includes its share of the bonds, so a formally empty shell has one too.", "Energies are from the Fermi level, and states are counted down to −17 eV. A shell may have gaps between its marks, so its centre is a mean and needn't be a level. Weight in a distant band can pull a mark far out, and the centre too.", "Densities of states are of both spins, and are converged to about 5%, except beside narrow peaks and in dips. Those at the Fermi level are averaged over about 0.1 eV, so beside a steep edge they take in its tail.", "The rest of the states lies in shells that aren't named, such as most elements' outer s, or in no orbital, as between the atoms. Most metals' empty p shells aren't projected on, so their neighbours' counts and shares take in part of that weight.", "The d shell of Y is wide enough to take in part of the neighbours' states, so its weight in the filled states and at the Fermi level can be too high."], "structure": {"cell": {"a": 4.082, "b": 5.698, "c": 8.751}, "sites": [["Y", "4i", 0, 0, 0.2899], ["Al", "2b", 0, 0.5, 0.5], ["Si", "4g", 0, 0.2899, 0]], "relaxed_in": "r²SCAN", "starting_structure": "a measured one from the Crystallography Open Database"}, "values": {"filled_shells": {"Y 4d": {"electrons_per_atom": 2.2, "centre_eV": -1.99, "lower_mark_eV": -6.8, "upper_mark_eV": -0.2}, "Al 3p": {"electrons_per_atom": 2.2, "centre_eV": -3.32, "lower_mark_eV": -8.5, "upper_mark_eV": -0.8}, "Si 3p": {"electrons_per_atom": 3.0, "centre_eV": -2.96, "lower_mark_eV": -6.6, "upper_mark_eV": -1.0}}, "states_at_the_fermi_level_per_eV_per_atom": 0.46, "mean_states_per_eV_per_atom_in_ranges_from_the_fermi_level": {"−1.5 to 0 eV": 0.58, "−0.3 to 0 eV": 0.56, "0 to 0.3 eV": 0.33, "0 to 1.5 eV": 0.31}, "shares_at_the_fermi_level_percent": {"Y 4d": 63, "Si 3p": 17, "Al 3p": 6, "the rest": 14}, "states_at_the_fermi_level_per_eV_per_atom_of_its_element": {"Y 4d": 0.73, "Al 3p": 0.15, "Si 3p": 0.2}}, "ground_state": {"method": "r²SCAN", "program": "our DFT code", "energy_above_hull_meV_per_atom": 0, "magnetic_order": "none"}, "notes_on_the_results": {"notes": ["Within 1.5 eV of the Fermi level the density of states, per eV and atom and averaged over about 0.1 eV, is highest (0.93) at the lower end of that range. Within 1.5 eV of the Fermi level it is lowest (0.20) at +0.65 eV."]}, "run_times": {"this_property": ["Our DFT code, r²SCAN single point with density of states (5 atoms, 11×11×11 k-mesh, 20×20×20 k-mesh for the density of states): 17 s on 16 vCPUs (AMD EPYC)."]}}